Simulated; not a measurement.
{"formula": "CaZn2N2", "space_group": "P-3m1", "property": "Seebeck coefficient against doping and temperature", "of": {"carriers": "holes"}, "method": {"name": "Boltzmann equation at a constant relaxation time, on r²SCAN's bands with spin–orbit coupling", "program": "The DFT code and BoltzTraP2 26.3.1", "known_error": "In our only tests with gaps over 1 eV in r²SCAN, on three oxides and TiCoSb, whose gaps reach 2.2 eV, it fell short of all 14 measured coefficients, typically by a third."}, "notes": ["BoltzTraP2 interpolated the bands from 154 k-points that symmetry leaves distinct, and misses further points near the edges by about 3 meV.", "Each mass is that of one parabolic band with as many holes and the same conductivity or Seebeck coefficient.", "The values without an axis are for grains of all orientations side by side.", "While one sign of carrier conducts, the coefficient depends on how the relaxation time changes with energy, and not on its length. The second set of values has scattering in proportion to the density of states, which in doped crystals missed measurements by more, nearly always falling short, and sometimes had the wrong sign.", "Doping only moves the Fermi level in the static crystal's bands, which is crude at 10²¹ per cm³. Phonon drag and polarons are left out, and whether the crystal can be so doped or so heated isn't calculated.", "The remaining notes are on the crystal's structure and ground state.", "The gap in r²SCAN is typically 20 to 30% too narrow, by our tests."], "caution": "Some of these results are doubtful; see the notes after them.", "values": {"net_doping_per_cm3": [1e+18, 1e+19, 1e+20, 1e+21], "seebeck_coefficient_microvolt_per_K": {"300 K": [532, 335, 154, 57], "600 K": [633, 436, 246, 107], "900 K": [693, 504, 310, 148]}, "seebeck_coefficient_with_scattering_by_density_of_states_microvolt_per_K": {"300 K": [465, 272, 104, 21], "600 K": [563, 365, 177, 51], "900 K": [429, 423, 233, 81]}, "seebeck_coefficient_by_axis_microvolt_per_K": {"a": {"300 K": [530, 334, 151, 53], "600 K": [628, 430, 240, 102], "900 K": [688, 498, 304, 144]}, "c": {"300 K": [538, 343, 165, 69], "600 K": [657, 460, 270, 120], "900 K": [710, 527, 333, 158]}}, "conductivity_over_relaxation_time_1e18_per_ohm_m_s": {"300 K": [0.038, 0.38, 3.7, 28], "600 K": [0.034, 0.34, 3.3, 28], "900 K": [0.031, 0.31, 3.0, 27]}, "conductivity_over_relaxation_time_by_axis_1e18_per_ohm_m_s": {"a": {"300 K": [0.048, 0.48, 4.6, 32], "600 K": [0.041, 0.41, 4.0, 32], "900 K": [0.037, 0.36, 3.6, 31]}, "c": {"300 K": [0.019, 0.19, 1.9, 20], "600 K": [0.019, 0.19, 1.9, 20], "900 K": [0.02, 0.2, 2.0, 20]}}, "undoped_seebeck_coefficient_microvolt_per_K": {"600 K": -597, "900 K": -387}, "undoped_seebeck_coefficient_with_scattering_by_density_of_states_microvolt_per_K": {"600 K": -936, "900 K": -621}, "undoped_seebeck_coefficient_by_axis_microvolt_per_K": {"a": {"600 K": -525, "900 K": -341}, "c": {"600 K": -761, "900 K": -488}}, "undoped_conductivity_over_relaxation_time_1e18_per_ohm_m_s": {"600 K": 8.2e-05, "900 K": 0.0058}, "undoped_conductivity_over_relaxation_time_by_axis_1e18_per_ohm_m_s": {"a": {"600 K": 8.5e-05, "900 K": 0.006}, "c": {"600 K": 7.5e-05, "900 K": 0.0055}}, "undoped_carriers_of_each_sign_per_cm3": {"600 K": 450000000000000.0, "900 K": 3.5e+16}, "fermi_level_below_the_valence_band_top_eV": {"300 K": [-0.09, -0.03, 0.05, 0.22], "600 K": [-0.24, -0.12, 0.01, 0.21], "900 K": [-0.43, -0.25, -0.06, 0.18]}, "conductivity_mass_in_electron_masses": {"300 K": [0.74, 0.74, 0.76, 1.0], "600 K": [0.83, 0.83, 0.85, 1.0], "900 K": [0.91, 0.91, 0.93, 1.0]}, "seebeck_mass_in_electron_masses": {"300 K": [1.3, 1.3, 1.4, 1.9], "600 K": [1.5, 1.5, 1.5, 1.9], "900 K": [1.7, 1.7, 1.7, 2.0]}, "highest_power_factor_over_relaxation_time_1e10_W_per_m_K2_s": {"300 K": 9.0, "600 K": 32, "900 K": 59}, "doping_at_that_power_factor_per_cm3": {"300 K": 1e+21, "600 K": 1e+21, "900 K": 1e+21}, "seebeck_coefficient_at_that_power_factor_microvolt_per_K": {"300 K": 57, "600 K": 107, "900 K": 148}, "with_a_coefficient_of_at_least_100_microvolt_per_K": {"highest_power_factor_over_relaxation_time_1e10_W_per_m_K2_s": {"300 K": 8.8}, "doping_at_that_power_factor_per_cm3": {"300 K": 1e+20}, "seebeck_coefficient_at_that_power_factor_microvolt_per_K": {"300 K": 136}}, "gap_of_these_bands_eV": 1.12}, "structure": {"cell": {"a": 3.44, "c": 5.977}, "sites": [["Ca", "1a", 0, 0, 0], ["Zn", "2d", "1/3", "2/3", 0.3617], ["N", "2d", "1/3", "2/3", 0.7387]], "relaxed_in": "r²SCAN", "starting_structure": "a calculated one from the Materials Project"}, "ground_state": {"method": "r²SCAN", "program": "dft", "energy_above_hull_meV_per_atom": 0, "magnetic_order": "none"}, "notes_on_the_results": {"notes": ["The bands have a gap of 1.12 eV, against a gap of 1.13 eV without spin–orbit coupling.", "Within 0.3 eV of their top, the valence bands have maxima at Γ (one valley, shared by 2 bands) and at Γ (one valley, 0.21 eV lower).", "At 900 K and light doping, the undoped crystal's own electrons and holes shrink the second set's values, which then hang on the gap.", "The undoped values hang on the gap, and the coefficient above all on the assumption that electrons and holes have the same relaxation time. At 600 and 900 K they hold only for a perfect crystal, since a real one's defects can outnumber so few carriers. At 600 K the coefficient can be tens of μV/K off, since the sums count no state over 18 kT from the Fermi level. At 300 K the gap is too wide for the sums to give them.", "The highest power factor is sought among the dopings of 10¹⁷ to 10²¹ per cm³ that give the coefficient the carriers' own sign, and leave the Fermi level within 0.5 eV of the gap. At 300, 600 and 900 K it is still rising at one of those limits. At 300 K its coefficient is under 100 μV/K in size, so the carriers' own conduction of heat would leave a poor thermoelectric."]}, "run_times": {"this_property": ["r²SCAN+SOC single point with band energies, 3 runs (5 atoms, 196 k-points): from 8 s (bands at 19 k-points) to 12 s (bands at 94 k-points) on 4 vCPUs (AMD EPYC), summing to 31 s.", "BoltzTraP2, band interpolation and Boltzmann transport (5 atoms, 6 bands, 154 irreducible k-points): 15 s on 4 vCPUs (AMD EPYC).", "BoltzTraP2, band interpolation and search for valleys (5 atoms, 6 bands, 154 irreducible k-points): 9 s on 4 vCPUs (AMD EPYC).", "Together these used 3.7 vCPU-minutes."]}}